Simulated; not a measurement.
{"case": "C in place of Ge or Si at the interface of Ge on Si(001)", "method": "The results below are calculated by density functional theory, and not measured. Each follows the name of its functional. The learned potential PET-MAD relaxed 162 starting structures. From its lowest, r²SCAN in our DFT code (PAW, 500 eV, Gaussian smearing of 0.1 eV) relaxed 8 to 0.02 eV/Å on a shifted 3×3 k-mesh, and gave the listed sites' values on 6×6. The cell keeps the clean superlattice's size. HSE06, also in our DFT code, ran on the whole cell at r²SCAN's structures. Its value is its difference from r²SCAN on 3×3, added to r²SCAN's. Taking that on 2×2 instead moves the energies and shifts that are given by up to 0.01 eV. Band edges are the bulk crystal's in the same functional, placed in the cell by the potential at its atoms. For the lower density, only each region's lowest site, and any undistorted rival of a distorted one, were relaxed again by r²SCAN in a wider cell, with spin where they had it and values on 3×3. The meshes leave a change of under about 0.03 eV between the densities unresolved. A site has spin only where a moment is given. Nothing has spin–orbit coupling.", "check_against_measurements": "Eight partition energies, of B, P and As between Si or Ge and SiGe and of Be and Zn at junctions on GaAs and InP, were compared with values worked out from measured concentrations, after scaling to the measured alloy where that differed. r²SCAN had the preferred side right in all eight and missed them by 0.05 eV (root mean square), and HSE06 by 0.07 eV, against 0.12 eV for guessing no preference. Arsenic was tested only against Ge, and the values on Si are means over two ordered alloys, of which that with 25% Ge gave P no preference. No measurement tested the segregation energies to the interface itself, the shifts, the offsets, any interstitial, any other dopant or host, or any other sort of junction.", "numerical_checks": "In 13 cases at such junctions, r²SCAN single points in VASP came within 0.02 eV of our DFT code's for one segregation energy each and any shift, and a finer k-mesh moved those by up to 0.02 eV. A longer search found no lower site for that energy. In eight more, with Li, Na, Cu, Br, Tl, Pb, Sc and Cd, r²SCAN in VASP came within 0.03 eV.", "limits": "This is one ordered interface at 0 K, with one dopant atom in each cell. It has no steps, dislocations, vacancies, clusters or second phases, which can dominate a real sample, and nothing tests whether so much of the dopant would dissolve.", "interface": "Calculated figures here are r²SCAN's, unless another method is named. The cell is a coherent (001) superlattice of 27 Å of Si and 29 Å of Ge, in the diamond structure, at r²SCAN's lattice constant of Si (a = 5.444 Å). The Ge is compressed by 4.1% in the plane. In r²SCAN the clean cell has a gap of only 0.17 eV on a k-mesh through Γ, so a small shift of the bands can move charge between the layers. The atoms and the period were relaxed in r²SCAN from the ideal lattice's sites. No intermixed or stepped interface was tried, and there are no dislocations.", "definitions": "The segregation energy is that of the cell with C on the lowest site found at the interface, less that with it on the lowest found in one side's interior, both in place of Ge or Si. It is negative where the dopant prefers the interface, which reaches from about 3.6 Å under the boundary to 2.9 Å over it. The boundary is the height at which Si, below, meets Ge. The energies in sites count from that lowest site at the interface. Every cell is neutral and has one dopant, so in an interior too the dopants form a sheet. Its carriers can pass to the other side, 1 to 2 nm away, so that reference isn't a bulk crystal's at a set Fermi level. The shift is the rise that the dopant gives to the bands of Ge against those of Si, from the electrostatic potential at each side's deep atoms, followed along its slope to the boundary. Only one of the cell's two interfaces is doped. An offset is the edge of Ge less that of Si. C was also tried as an interstitial, with DFT only where the potential put that near the lowest. Sites that replace different atoms are compared at the chemical potentials that the crystals Si and Ge set.", "dopant_density_in_1e14_per_cm2": 1.69, "segregation_energy_eV": {"from the interior of Si": {"r2SCAN": -0.03, "HSE06": -0.04}, "from the interior of Ge": {"r2SCAN": -0.41, "HSE06": -0.39}}, "band_offset_shift_eV": {"r2SCAN": -0.02, "HSE06": -0.01}, "lowest_site_at_the_interface": {"relaxed_in": "r2SCAN", "place": "the second atomic layer of Si", "sort": "in place of Si", "height_over_the_boundary_A": -2.1, "neighbours": "4 Si at 2.02 to 2.03 Å", "replaces_atom": 73}, "partition_energy_eV": {"inside Ge less inside Si": {"r2SCAN": 0.38, "HSE06": 0.35}}, "band_offsets_eV": {"r2SCAN": {"clean": {"valence": 0.81, "conduction": 0.32}, "doped": {"valence": 0.79, "conduction": 0.3}}, "HSE06": {"clean": {"valence": 0.87, "conduction": 0.27}, "doped": {"valence": 0.86, "conduction": 0.26}}}, "at_a_lower_density_in_r2SCAN": {"dopant_density_in_1e14_per_cm2": 0.84, "segregation_energy_eV": {"from the interior of Si": -0.04, "from the interior of Ge": -0.39}, "band_offset_shift_eV": 0.0, "neighbours_at_the_interface": "4 Si at 2.01 to 2.02 Å"}, "sites": [{"relaxed_in": "r2SCAN", "place": "the interior of Si", "sort": "in place of Si", "height_over_the_boundary_A": -14.3, "neighbours": "4 Si at 2.03 Å", "replaces_atom": 37, "counts_as_the_interface": false, "energy_eV": {"r2SCAN": 0.03, "HSE06": 0.04}}, {"relaxed_in": "r2SCAN", "place": "the sixth atomic layer of Si", "sort": "in place of Si", "height_over_the_boundary_A": -7.5, "neighbours": "4 Si at 2.03 Å", "replaces_atom": 57, "counts_as_the_interface": false, "energy_eV": {"r2SCAN": 0.03}}, {"relaxed_in": "r2SCAN", "place": "the third atomic layer of Si", "sort": "in place of Si", "height_over_the_boundary_A": -3.4, "neighbours": "4 Si at 2.03 Å", "replaces_atom": 69, "counts_as_the_interface": true, "energy_eV": {"r2SCAN": 0.01, "HSE06": 0.01}, "band_offset_shift_eV": {"r2SCAN": -0.05, "HSE06": -0.04}}, {"relaxed_in": "r2SCAN", "place": "the second atomic layer of Si", "sort": "in place of Si", "height_over_the_boundary_A": -2.1, "neighbours": "4 Si at 2.02 to 2.03 Å", "replaces_atom": 73, "counts_as_the_interface": true, "energy_eV": {"r2SCAN": 0.0, "HSE06": 0.0}, "band_offset_shift_eV": {"r2SCAN": -0.02, "HSE06": -0.01}}, {"relaxed_in": "r2SCAN", "place": "the first atomic layer of Si", "sort": "in place of Si", "height_over_the_boundary_A": -0.8, "neighbours": "2 Si at 2.01 Å and 2 Ge at 2.11 to 2.12 Å", "replaces_atom": 77, "counts_as_the_interface": true, "energy_eV": {"r2SCAN": 0.25}, "band_offset_shift_eV": {"r2SCAN": -0.03}}, {"relaxed_in": "r2SCAN", "place": "the first atomic layer of Ge", "sort": "in place of Ge", "height_over_the_boundary_A": 0.7, "neighbours": "2 Si at 2.00 Å and 2 Ge at 2.11 Å", "replaces_atom": 81, "counts_as_the_interface": true, "energy_eV": {"r2SCAN": 0.15}, "band_offset_shift_eV": {"r2SCAN": -0.03}}, {"relaxed_in": "r2SCAN", "place": "the interior of Ge", "sort": "in place of Ge", "height_over_the_boundary_A": 13.8, "neighbours": "4 Ge at 2.09 Å", "replaces_atom": 117, "counts_as_the_interface": false, "energy_eV": {"r2SCAN": 0.41, "HSE06": 0.39}}], "change_in_an_electrons_potential_energy": {"about": "In r²SCAN, with the dopant on that lowest site: the median over the other atoms in slices of 4 Å, against the deep atoms of Si.", "height_over_the_boundary_A": [-26, -22, -18, -14, -10, -6, -2, 2, 7, 10, 14, 18, 22, 25, 28], "eV": [-0.01, -0.01, 0.0, 0.0, 0.0, 0.03, -0.02, 0.03, 0.0, 0.0, -0.01, -0.01, -0.01, -0.01, -0.01]}, "structures": {"about": "Cartesian positions in Å, both relaxed in r²SCAN. The doped one has the lowest site at the interface, and began from PET-MAD's relaxed structure. Atoms count from 1.", "cell": [[7.6995, 0.0, 0.0], [0.0, 7.6995, 0.0], [0.0, 0.0, 56.3538]], "boundary_z": 27.24, "clean": ["Si -0.001 0.001 0.698", "Si -0.001 3.850 0.698", "Si 3.849 0.000 0.698", "Si 3.849 3.850 0.699", "Si 1.924 0.000 2.054", "Si 1.924 3.850 2.054", "Si 5.774 0.000 2.054", "Si 5.774 3.850 2.054", "Si 1.924 1.925 3.415", "Si 1.924 5.775 3.416", "Si 5.774 1.925 3.415", "Si 5.774 5.775 3.416", "Si -0.001 1.925 4.776", "Si -0.001 5.775 4.776", "Si 3.849 1.925 4.776", "Si 3.849 5.775 4.776", "Si -0.001 0.000 6.136", "Si -0.001 3.850 6.136", "Si 3.849 0.000 6.137", "Si 3.849 3.850 6.136", "Si 1.924 0.000 7.497", "Si 1.924 3.850 7.497", "Si 5.774 0.001 7.497", "Si 5.774 3.850 7.497", "Si 1.924 1.925 8.858", "Si 1.924 5.775 8.857", "Si 5.774 1.926 8.857", "Si 5.774 5.775 8.857", "Si -0.001 1.925 10.218", "Si -0.001 5.775 10.218", "Si 3.849 1.925 10.218", "Si 3.849 5.775 10.218", "Si -0.001 0.000 11.578", "Si -0.001 3.850 11.578", "Si 3.849 0.000 11.578", "Si 3.849 3.850 11.578", "Si 1.924 0.000 12.939", "Si 1.924 3.850 12.939", "Si 5.774 0.000 12.939", "Si 5.774 3.850 12.939", "Si 1.924 1.925 14.299", "Si 1.924 5.775 14.299", "Si 5.774 1.925 14.299", "Si 5.774 5.775 14.299", "Si -0.001 1.925 15.660", "Si -0.001 5.774 15.660", "Si 3.849 1.925 15.660", "Si 3.849 5.775 15.660", "Si -0.001 0.000 17.020", "Si -0.001 3.850 17.020", "Si 3.849 0.000 17.020", "Si 3.849 3.850 17.020", "Si 1.924 0.000 18.381", "Si 1.924 3.850 18.381", "Si 5.774 0.000 18.381", "Si 5.774 3.850 18.381", "Si 1.925 1.925 19.741", "Si 1.924 5.775 19.741", "Si 5.774 1.925 19.741", "Si 5.774 5.775 19.741", "Si 0.000 1.924 21.102", "Si -0.001 5.774 21.102", "Si 3.850 1.924 21.102", "Si 3.849 5.774 21.101", "Si -0.001 -0.001 22.462", "Si -0.001 3.849 22.462", "Si 3.849 -0.001 22.462", "Si 3.849 3.849 22.462", "Si 1.924 -0.001 23.822", "Si 1.924 3.849 23.823", "Si 5.773 0.000 23.822", "Si 5.774 3.849 23.823", "Si 1.924 1.924 25.184", "Si 1.925 5.774 25.184", "Si 5.774 1.924 25.184", "Si 5.774 5.774 25.184", "Si -0.001 1.924 26.540", "Si 0.000 5.774 26.540", "Si 3.849 1.924 26.540", "Si 3.849 5.774 26.540", "Ge -0.002 -0.001 27.943", "Ge -0.001 3.849 27.943", "Ge 3.848 -0.001 27.943", "Ge 3.849 3.849 27.943", "Ge 1.923 0.000 29.405", "Ge 1.924 3.849 29.405", "Ge 5.773 -0.001 29.405", "Ge 5.774 3.850 29.404", "Ge 1.925 1.925 30.861", "Ge 1.925 5.774 30.861", "Ge 5.775 1.925 30.861", "Ge 5.775 5.774 30.861", "Ge 0.000 1.925 32.319", "Ge 0.000 5.775 32.319", "Ge 3.850 1.925 32.318", "Ge 3.850 5.774 32.319", "Ge -0.001 0.000 33.777", "Ge -0.001 3.850 33.777", "Ge 3.849 0.000 33.776", "Ge 3.848 3.849 33.777", "Ge 1.924 0.001 35.235", "Ge 1.924 3.850 35.235", "Ge 5.774 0.000 35.235", "Ge 5.774 3.850 35.235", "Ge 1.925 1.925 36.694", "Ge 1.924 5.775 36.692", "Ge 5.775 1.925 36.693", "Ge 5.774 5.775 36.693", "Ge 0.000 1.924 38.151", "Ge -0.001 5.775 38.151", "Ge 3.850 1.926 38.151", "Ge 3.849 5.775 38.151", "Ge 0.000 0.000 39.610", "Ge -0.001 3.850 39.609", "Ge 3.849 0.001 39.609", "Ge 3.849 3.851 39.609", "Ge 1.925 0.001 41.067", "Ge 1.924 3.851 41.067", "Ge 5.774 0.000 41.067", "Ge 5.774 3.850 41.067", "Ge 1.924 1.926 42.525", "Ge 1.924 5.775 42.525", "Ge 5.774 1.925 42.525", "Ge 5.774 5.774 42.526", "Ge -0.001 1.926 43.983", "Ge -0.001 5.775 43.983", "Ge 3.849 1.925 43.983", "Ge 3.849 5.775 43.983", "Ge 0.000 0.001 45.441", "Ge 0.000 3.850 45.441", "Ge 3.850 0.000 45.441", "Ge 3.850 3.850 45.442", "Ge 1.925 0.000 46.899", "Ge 1.925 3.849 46.899", "Ge 5.775 0.001 46.899", "Ge 5.775 3.851 46.900", "Ge 1.924 1.925 48.357", "Ge 1.924 5.774 48.357", "Ge 5.773 1.926 48.357", "Ge 5.774 5.776 48.357", "Ge -0.001 1.925 49.815", "Ge 0.000 5.775 49.816", "Ge 3.849 1.925 49.816", "Ge 3.849 5.775 49.815", "Ge 0.000 0.001 51.274", "Ge 0.000 3.850 51.273", "Ge 3.850 0.000 51.273", "Ge 3.850 3.851 51.273", "Ge 1.925 0.001 52.732", "Ge 1.925 3.850 52.731", "Ge 5.775 0.000 52.731", "Ge 5.775 3.850 52.731", "Ge 1.924 1.926 54.187", "Ge 1.924 5.775 54.187", "Ge 5.774 1.925 54.187", "Ge 5.774 5.775 54.187", "Ge -0.001 1.925 55.649", "Ge -0.001 5.775 55.649", "Ge 3.849 1.925 55.649", "Ge 3.849 5.775 55.649"], "doped": ["Si -0.001 -0.002 0.687", "Si -0.001 3.847 0.687", "Si 3.849 -0.002 0.687", "Si 3.849 3.847 0.687", "Si 1.924 -0.001 2.048", "Si 1.924 3.848 2.048", "Si 5.774 -0.002 2.048", "Si 5.774 3.848 2.048", "Si 1.924 1.923 3.416", "Si 1.924 5.773 3.415", "Si 5.774 1.923 3.415", "Si 5.774 5.773 3.414", "Si -0.001 1.924 4.781", "Si -0.001 5.774 4.780", "Si 3.849 1.924 4.781", "Si 3.849 5.774 4.780", "Si -0.001 -0.002 6.146", "Si -0.001 3.849 6.146", "Si 3.849 -0.002 6.146", "Si 3.849 3.849 6.146", "Si 1.924 -0.001 7.510", "Si 1.924 3.850 7.510", "Si 5.774 -0.002 7.513", "Si 5.774 3.850 7.512", "Si 1.923 1.925 8.874", "Si 1.924 5.774 8.877", "Si 5.773 1.925 8.876", "Si 5.773 5.774 8.881", "Si 0.000 1.925 10.239", "Si 0.001 5.775 10.245", "Si 3.847 1.925 10.240", "Si 3.846 5.775 10.245", "Si 0.001 0.003 11.608", "Si 0.001 3.847 11.608", "Si 3.846 0.003 11.608", "Si 3.846 3.847 11.608", "Si 1.923 0.006 12.978", "Si 1.923 3.844 12.978", "Si 5.773 0.003 12.968", "Si 5.773 3.847 12.968", "Si 1.924 1.925 14.358", "Si 1.924 5.775 14.333", "Si 5.773 1.925 14.337", "Si 5.773 5.775 14.326", "Si -0.013 1.925 15.716", "Si -0.004 5.775 15.691", "Si 3.860 1.925 15.716", "Si 3.852 5.775 15.691", "Si -0.011 -0.014 17.069", "Si -0.011 3.863 17.069", "Si 3.859 -0.013 17.069", "Si 3.859 3.863 17.069", "Si 1.924 -0.006 18.413", "Si 1.924 3.857 18.413", "Si 5.774 -0.030 18.457", "Si 5.774 3.880 18.456", "Si 1.925 1.925 19.757", "Si 1.925 5.775 19.782", "Si 5.775 1.925 19.764", "Si 5.774 5.774 19.895", "Si 0.001 1.925 21.110", "Si 0.066 5.775 21.220", "Si 3.849 1.925 21.110", "Si 3.784 5.775 21.221", "Si 0.050 0.055 22.530", "Si 0.050 3.795 22.531", "Si 3.802 0.055 22.531", "Si 3.801 3.795 22.531", "Si 1.926 0.248 23.985", "Si 1.925 3.603 23.985", "Si 5.776 0.011 23.799", "Si 5.776 3.839 23.800", "C 1.924 1.925 25.130", "Si 1.927 5.775 25.138", "Si 5.776 1.924 25.145", "Si 5.776 5.774 25.144", "Si 0.260 1.924 26.280", "Si 0.014 5.775 26.479", "Si 3.593 1.924 26.279", "Si 3.840 5.774 26.480", "Ge 0.066 0.056 27.784", "Ge 0.067 3.793 27.783", "Ge 3.789 0.056 27.784", "Ge 3.790 3.792 27.784", "Ge 1.927 -0.002 29.317", "Ge 1.928 3.851 29.317", "Ge 5.777 0.077 29.188", "Ge 5.778 3.771 29.188", "Ge 1.926 1.925 30.763", "Ge 1.926 5.774 30.763", "Ge 5.776 1.924 30.740", "Ge 5.775 5.774 30.599", "Ge -0.004 1.924 32.207", "Ge -0.042 5.774 32.155", "Ge 3.856 1.924 32.206", "Ge 3.894 5.773 32.156", "Ge -0.016 -0.014 33.647", "Ge -0.017 3.862 33.647", "Ge 3.867 -0.015 33.647", "Ge 3.867 3.862 33.647", "Ge 1.925 -0.018 35.096", "Ge 1.925 3.864 35.096", "Ge 5.775 -0.003 35.128", "Ge 5.775 3.850 35.129", "Ge 1.925 1.923 36.552", "Ge 1.925 5.773 36.582", "Ge 5.775 1.923 36.587", "Ge 5.775 5.773 36.592", "Ge 0.009 1.922 38.038", "Ge 0.002 5.772 38.050", "Ge 3.840 1.923 38.038", "Ge 3.848 5.773 38.050", "Ge 0.004 0.000 39.509", "Ge 0.004 3.844 39.509", "Ge 3.846 0.001 39.510", "Ge 3.846 3.844 39.509", "Ge 1.925 -0.002 40.979", "Ge 1.925 3.846 40.979", "Ge 5.775 0.000 40.971", "Ge 5.775 3.843 40.971", "Ge 1.925 1.922 42.444", "Ge 1.925 5.771 42.442", "Ge 5.775 1.921 42.441", "Ge 5.775 5.771 42.435", "Ge 0.000 1.921 43.908", "Ge -0.002 5.771 43.905", "Ge 3.851 1.921 43.908", "Ge 3.852 5.771 43.905", "Ge -0.001 -0.004 45.372", "Ge -0.001 3.847 45.372", "Ge 3.851 -0.004 45.372", "Ge 3.851 3.847 45.372", "Ge 1.925 -0.005 46.836", "Ge 1.925 3.847 46.836", "Ge 5.775 -0.004 46.838", "Ge 5.775 3.846 46.838", "Ge 1.925 1.921 48.302", "Ge 1.925 5.771 48.303", "Ge 5.775 1.921 48.303", "Ge 5.775 5.771 48.303", "Ge 0.001 1.921 49.768", "Ge 0.000 5.771 49.768", "Ge 3.850 1.921 49.768", "Ge 3.850 5.771 49.769", "Ge 0.000 -0.003 51.234", "Ge 0.000 3.846 51.234", "Ge 3.850 -0.004 51.234", "Ge 3.850 3.846 51.234", "Ge 1.925 -0.003 52.699", "Ge 1.925 3.846 52.699", "Ge 5.775 -0.003 52.699", "Ge 5.775 3.847 52.699", "Ge 1.924 1.922 54.162", "Ge 1.924 5.771 54.162", "Ge 5.774 1.922 54.162", "Ge 5.774 5.772 54.162", "Ge 0.000 1.922 55.631", "Ge 0.000 5.772 55.631", "Ge 3.849 1.922 55.631", "Ge 3.849 5.772 55.631"]}, "run_times": ["r²SCAN relaxation in our DFT code, 9 runs (160 atoms): 106 to 258 s each on 16 vCPUs (AMD EPYC).", "search of the dopant's sites with the learned potential PET-MAD (160 atoms): 424 s on 16 vCPUs (AMD EPYC).", "r²SCAN single point in our DFT code, 27 runs (2 to 160 atoms): 4 to 460 s each on 16 vCPUs (AMD EPYC, Intel Xeon).", "HSE06 single point in our DFT code, 10 runs (160 atoms): 91 to 277 s each on 32 vCPUs (AMD EPYC).", "HSE06 single point in our DFT code, 2 runs (2 atoms): 7 to 8 s each on 16 vCPUs (AMD EPYC).", "r²SCAN relaxation in our DFT code, 4 runs (320 atoms): 99 to 325 s each on 32 vCPUs (AMD EPYC).", "r²SCAN single point in our DFT code, 4 runs (320 atoms): 251 to 295 s each on 32 vCPUs (AMD EPYC).", "r²SCAN band edges of a bulk crystal in our DFT code, 4 runs (2 atoms): 4 to 6 s each on 16 vCPUs (AMD EPYC).", "HSE06 band edges of a bulk crystal in our DFT code, 2 runs (2 atoms): 6 to 8 s each on 16 vCPUs (AMD EPYC)."]}